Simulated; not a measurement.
{"formula": "Ca3Pt2As3", "space_group": "Cmcm", "property": "electric field gradients and quadrupole couplings", "method": {"name": "r²SCAN", "program": "dft", "known_error": "In our tests on 74 crystals, 83 quadrupole couplings of various elements lay typically 10% from the measured ones, and within 25% four times in five, though small ones can be far off."}, "notes": ["The gradients are for atoms at rest. Vzz is the tensor's principal value of largest size. A coupling is the size of eQVzz/h, for the isotope's tabulated quadrupole moment Q (Stone, IAEA, INDC(NDS)-0833, 2021). A site's number counts its element's sites in the structure's order.", "Spin–orbit coupling is left out, which can move the gradients at and beside Pt. In our tests it moved some heavy elements' by next to nothing, and Bi's in Bi₂Se₃ by over half."], "caution": "Some of these results are doubtful; see the notes after them.", "values": {"sites": {"Ca1": {"Vzz_1e21_V_per_m2": 2.17, "asymmetry": 0.6, "isotope": "43Ca", "quadrupole_coupling_size_MHz": 2.14, "highest_NQR_line_MHz": 0.442}, "Ca2": {"Vzz_1e21_V_per_m2": -1.58, "asymmetry": 0.16, "isotope": "43Ca", "quadrupole_coupling_size_MHz": 1.55, "highest_NQR_line_MHz": 0.332}, "Pt": {"Vzz_1e21_V_per_m2": null}, "As1": {"Vzz_1e21_V_per_m2": 5.11, "asymmetry": 0.39, "Vzz_axis": "along c", "isotope": "75As", "quadrupole_coupling_size_MHz": 38.4, "highest_NQR_line_MHz": 19.7}, "As2": {"Vzz_1e21_V_per_m2": 16.1, "asymmetry": 0.64, "Vzz_axis": "towards a neighbouring As", "isotope": "75As", "quadrupole_coupling_size_MHz": 121, "highest_NQR_line_MHz": 64.5}}}, "structure": {"cell": {"a": 4.291, "b": 10.787, "c": 15.134}, "sites": [["Ca", "4c", 0, 0.0832, 0.25], ["Ca", "8f", 0, 0.3656, 0.098], ["Pt", "8f", 0, 0.3512, 0.6175], ["As", "4c", 0, 0.7929, 0.25], ["As", "8f", 0, 0.0925, 0.0492]], "relaxed_in": "r²SCAN", "starting_structure": "a calculated one from the Alexandria database"}, "ground_state": {"method": "r²SCAN", "program": "dft", "energy_above_hull_meV_per_atom": 35, "magnetic_order": "none"}, "notes_on_the_results": {"notes": ["In 10²¹ V/m², Vzz comes out as +35.3 (asymmetry 0.12) at Pt. That isn't given as a value, since it's what is left of large parts that cancel, on which our codes have disagreed.", "By Löwdin's projections, As1's p orbital along the axis of Vzz holds 1.30 electrons, and the two across it 1.38 each on average; As2's p orbital along the axis of Vzz holds 1.05 electrons, and the two across it 1.37 each on average. These counts move charge from anions to cations, so they compare only between sites with like neighbours, and to about 0.03 electron. In our tests such counts followed large changes of a gradient, but not always those of about 10%.", "At Ca1 and Ca2, a coarser mesh of k-points may change the gradient by up to a quarter, or by 0.04 × 10²¹ V/m² where it is small."]}, "run_times": {"this_property": ["r²SCAN single point with electric field gradients, 2 runs (16 atoms): 14 s (288 k-points) and 22 s (576 k-points) on 16 vCPUs (AMD EPYC).", "r²SCAN single point (16 atoms, 288 k-points): 24 s on 16 vCPUs (AMD EPYC).", "Together these used 16 vCPU-minutes."]}}